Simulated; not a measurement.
{"formula": "Pt2AgB", "space_group": "Cmcm", "property": "electric field gradients and quadrupole couplings", "method": {"name": "r²SCAN", "program": "dft", "known_error": "These runs use's own PAW data, which differ from the ground state's."}, "notes": ["The gradients are for atoms at rest. Vzz is the tensor's principal value of largest size. A coupling is the size of eQVzz/h, for the isotope's tabulated quadrupole moment Q (Stone, IAEA, INDC(NDS)-0833, 2021).", "Spin–orbit coupling is left out, which can move the gradients at and beside Pt. In our tests it moved some heavy elements' by next to nothing, and Bi's in Bi₂Se₃ by over half.", "We haven't compared a gradient at Pt with measurement, so the known error doesn't cover it."], "caution": "Some of these results are doubtful; see the notes after them.", "values": {"sites": {"Pt": {"Vzz_1e21_V_per_m2": -9.9, "asymmetry": 0.05, "Vzz_axis": "at 46° to its shortest bond (to B)"}, "Ag": {"Vzz_1e21_V_per_m2": -2.06, "asymmetry": 0.6}, "B": {"Vzz_1e21_V_per_m2": -0.28, "asymmetry": 0.25, "isotope": "11B", "quadrupole_coupling_size_MHz": 0.273, "highest_NQR_line_MHz": 0.138}}}, "structure": {"cell": {"a": 2.881, "b": 13.761, "c": 5.592}, "sites": [["Pt", "8f", 0, 0.1574, 0.0015], ["Ag", "4c", 0, 0.5037, 0.25], ["B", "4c", 0, 0.2824, 0.25]], "relaxed_in": "r²SCAN", "starting_structure": "a calculated one from the Alexandria database"}, "ground_state": {"method": "r²SCAN", "program": "dft", "energy_above_hull_meV_per_atom": 0, "magnetic_order": "none"}, "notes_on_the_results": {"notes": ["Among the atoms of Pt, Vzz lies along 2 different directions.", "By Löwdin's projections in the DFT code, Pt's d orbitals hold 8.90 electrons, and dxy + dx²−y² − (dxz + dyz)/2 − dz² is +0.15, with z along the axis of Vzz. These counts move charge from anions to cations, so they compare only between sites with like neighbours, and to about 0.03 electron. A positive imbalance makes Vzz more positive, but uneven p orbitals, which aren't counted, often outweigh it.", "The gradient at Pt is what is left of large parts that cancel.", "At Ag and B, a coarser mesh of k-points may change the gradient by up to a quarter, or by 0.04 × 10²¹ V/m² where it is small."]}, "run_times": {"this_property": ["r²SCAN single point with electric field gradients (8 atoms, 3,600 k-points): 3.1 min on 4 vCPUs (Intel Xeon).", "r²SCAN single point with electric field gradients on a coarser k-mesh as a check (8 atoms, 1,750 k-points): 34 s on 4 vCPUs (Intel Xeon).", "r²SCAN single point (8 atoms, 864 k-points): 31 s on 4 vCPUs (AMD EPYC).", "Together these used 17 vCPU-minutes."]}}